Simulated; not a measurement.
{"formula": "Ca2AuAs2", "space_group": "C2/m", "property": "plasma frequency and Fermi velocity", "method": {"name": "r²SCAN", "program": "The DFT code and BoltzTraP2 26.3.1", "known_error": "In our tests on 28 metals, its plasma frequencies missed the measured ones by 13% in the median and were mostly too high, most of all in the magnets Fe and FeSn, at 1.7 and 2.6 times the measured."}, "notes": ["BoltzTraP2 interpolated the bands from 713 irreducible k-points. The sums over the Fermi surface are at 300 K, without spin–orbit coupling. The plasma frequency is Drude's, unscreened. All electrons are taken to have one mean free path λ, which isn't calculated. Correlations that make electrons heavier are left out."], "caution": "Some of these results are doubtful; see the notes after them.", "structure": {"cell": {"a": 11.257, "b": 4.309, "c": 10.664, "beta": 113.82}, "sites": [["Ca", "4i", 0.0841, 0, 0.4038], ["Ca", "4i", 0.304, 0, 0.8409], ["Au", "4i", 0.4231, 0, 0.1867], ["As", "4i", 0.0654, 0, 0.931], ["As", "4i", 0.3293, 0, 0.3693]], "relaxed_in": "r²SCAN", "starting_structure": "a calculated one from the Alexandria database"}, "values": {"plasma_frequency_eV": 1.34, "rms_fermi_velocity_1e5_m_per_s": 6.0, "resistivity_times_mean_free_path_1e-16_ohm_m2": 171, "lowest_plasma_frequency_eV": 0.53, "highest_plasma_frequency_eV": 1.75, "resistivity_times_mean_free_path_along_best_axis_1e-16_ohm_m2": 101, "resistivity_times_mean_free_path_along_worst_axis_1e-16_ohm_m2": 882}, "ground_state": {"method": "r²SCAN", "program": "dft", "energy_above_hull_meV_per_atom": 96, "magnetic_order": "none"}, "notes_on_the_results": {"notes": ["The plasma frequency is 1.75 eV along b, 1.41 at 19° from c and 0.53 at 19° from the normal to the bc plane, with a root mean square of 1.34. On their own k-mesh, these sums have 0.045 states per eV and atom at the Fermi level.", "The resistivity times λ is 101 × 10⁻¹⁶ Ω m² along b, 152 at 20° from c and 882 at 20° from the normal to the bc plane, with a harmonic mean of 171.", "In this method it has few carriers, whose number rests on a slight overlap of the bands, so these figures are only rough."]}, "run_times": {"this_property": ["r²SCAN single point with band energies, 5 runs (10 atoms, 200 k-points): from 18 s (bands at 320 k-points) to 50 s (bands at 713 k-points) on 16 vCPUs, summing to 2.4 min.", "BoltzTraP2, band interpolation and Boltzmann transport, 3 runs (10 atoms, 3 bands): from 3 s (112 irreducible k-points) to 5 s (713 irreducible k-points) on 4 vCPUs (AMD EPYC), summing to 11 s.", "Together these used 39 vCPU-minutes."]}}